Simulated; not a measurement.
{"material": "amorphous Si₃₃Se₆₇", "family": "infrared chalcogenide glasses", "design": {"base": "Se", "second": "Si", "second_percent": 33, "third": null, "third_percent": 0, "fourth": null, "fourth_percent": 0}, "nominal_atomic_percent": {"Se": 67.0, "Si": 33.0}, "method": "One cell of this glass, which learned potentials quenched from the melt and DFT then relaxed. One cell's values scatter about the glass's. The melts were cooled under a load, which was chosen to bring six trial glasses near their measured densities. So fast a quench leaves more disorder than a real glass has, and the composition may really crystallise or unmix. VASP then calculated the cells in r²SCAN+rVV10 at one k-point, without spin. A cell counts as relaxed if no force is over 0.15 eV/Å. A learned potential proposes how the ions follow a strain or a field, and directions in which it slides are pinned. That can leave one cell's modulus a fifth too high. The moduli are Voigt's averages, an upper bound. Neighbours are counted within 0.4 Å of the sum of their covalent radii but not across four-membered rings, and their means are over the atoms. The mean bond length averages each kind of bond's median. The formation energy is from the elements' crystals and molecules, whose runs had their own cutoff and k-meshes, with no correction. The electrons' responses are plain r²SCAN's. The spectrum is of independent electrons on a finer mesh, with the empty bands raised by HSE06's shift. Tauc's line is fitted where α is 100,000 to 400,000 per cm. The index is at 1550 nm, from that spectrum alone. The index leaves out the defects' absorption, below the Tauc gap or under 0.25 eV in r²SCAN. A nearly gapless cell's index can be a fifth from the others'.", "check_against_measurements": {"summary": "Against measurements on chalcogenide films and glasses, this method's mean error, and its root-mean-square error in a change, were: density 3% low and 4% (32 cases, and 1 with no value); Young's modulus 14% low and 20% (32 cases); index 7% high and 11% (18 cases); dielectric constant κ 4% high and 24% (8 cases, and 2 with no value); Tauc gap 22% low and 29% (27 cases). Over amorphous materials of all sorts, they were 1% high and 2% for 50 bond lengths, and 1% high and 13% for 53 coordination numbers. Between like materials the Tauc gap did no better than predicting no change. There were too few cases to judge dielectric constant κ. No formation energy or thermal conductivity was compared.", "properties": {"density": {"bar": "met", "least_change_taken_as_resolved": "10%"}, "Young's modulus": {"bar": "missed, with an error in a change of 20%, against a bar of 13% and 44% for predicting no change", "least_change_taken_as_resolved": "22%"}, "refractive index": {"bar": "missed, with an error in a change of 11%, against a bar of 3.5% and 22% for predicting no change", "least_change_taken_as_resolved": "13%"}, "mean bond length": {"bar": "missed, with an error in a change of 2.7% among films, against a bar of 2% and 22% for predicting no change", "least_change_taken_as_resolved": "4%"}, "mean coordination number": {"bar": "missed, with an error in a change of 13% (15% among films), against a bar of 10% and 69% for predicting no change", "least_change_taken_as_resolved": "17%"}}, "failed": {"Tauc gap, between like materials": "an error in a change of 29%, against a bar of 9% and 24% for predicting no change"}}, "atoms_in_the_cell": {"Se": 67, "Si": 33}, "density_g_per_cm3": 3.165, "youngs_modulus_gpa": 10.184, "mean_coordination": 2.66, "mean_bond_length_angstrom": 2.291, "formation_energy_ev_per_atom": -0.39, "static_dielectric_constant": 5.164, "refractive_index": 2.029, "tauc_gap_ev": 2.667, "bulk_modulus_gpa": 8.0, "shear_modulus_gpa": 3.954, "electronic_dielectric_constant": 4.152, "hse06_gap_between_levels_at_gamma_ev": 2.688, "failures": [], "structure_from_the_learned_potential": {"cubic_cell_side_angstrom": 14.701, "positions_angstrom": {"Se": [[5.522, 1.608, 10.632], [9.346, 1.341, 10.4], [8.276, 8.961, 0.821], [2.429, 7.029, 5.037], [3.209, 5.595, 12.776], [14.243, 3.722, 7.25], [10.301, 6.911, 8.391], [13.941, 2.335, 0.957], [5.477, 8.963, 3.623], [11.949, 9.65, 6.345], [7.888, 7.742, 11.977], [2.285, 14.339, 11.159], [4.922, 8.602, 14.254], [0.773, 12.606, 7.668], [8.183, 2.387, 4.019], [12.868, 3.114, 4.189], [11.901, 8.495, 2.459], [7.011, 11.412, 6.128], [2.27, 3.18, 4.892], [7.855, 13.172, 9.256], [2.171, 11.386, 13.086], [5.398, 1.927, 1.94], [14.4, 14.573, 4.028], [6.588, 5.544, 14.579], [11.16, 12.652, 14.667], [3.411, 2.097, 13.775], [13.343, 9.948, 13.796], [1.689, 8.652, 0.672], [10.388, 11.694, 3.664], [11.331, 5.085, 1.458], [8.907, 8.079, 5.208], [12.133, 6.069, 5.218], [2.284, 1.073, 7.831], [5.273, 8.276, 7.074], [8.85, 6.29, 3.669], [10.385, 3.174, 7.249], [7.371, 2.287, 13.535], [6.287, 10.051, 9.681], [10.284, 9.059, 14.29], [1.093, 5.1, 13.761], [13.323, 10.363, 9.67], [14.185, 10.862, 3.835], [3.173, 4.746, 7.928], [8.006, 4.517, 10.348], [6.987, 2.447, 7.556], [7.283, 13.545, 2.692], [2.503, 9.878, 9.029], [9.136, 14.44, 6.061], [10.953, 0.504, 2.531], [3.476, 5.779, 1.77], [3.379, 13.791, 2.118], [7.673, 11.428, 12.858], [13.568, 0.788, 9.43], [13.574, 13.317, 12.113], [0.206, 13.071, 0.772], [5.382, 13.938, 13.796], [4.392, 13.071, 8.374], [5.398, 0.234, 5.292], [0.056, 5.851, 2.658], [1.079, 3.176, 10.662], [5.479, 5.257, 4.907], [12.0, 4.038, 10.24], [1.121, 8.127, 11.642], [14.2, 6.845, 8.749], [3.226, 11.055, 5.393], [10.003, 10.327, 10.525], [12.087, 7.417, 11.538]], "Si": [[8.786, 2.948, 8.866], [5.277, 10.041, 5.637], [7.571, 2.46, 11.298], [0.937, 12.51, 11.489], [13.794, 12.8, 2.728], [11.072, 6.524, 3.231], [6.299, 11.837, 8.274], [7.009, 7.727, 14.061], [2.832, 11.617, 7.563], [7.945, 11.345, 10.589], [8.748, 2.011, 6.177], [0.842, 9.527, 13.42], [1.759, 3.156, 7.12], [13.292, 4.137, 2.193], [12.014, 10.122, 4.092], [5.272, 14.658, 3.066], [10.882, 7.626, 6.299], [3.333, 5.023, 5.669], [13.066, 1.302, 2.853], [11.54, 13.029, 2.196], [5.385, 1.316, 12.863], [12.177, 6.245, 9.573], [0.723, 11.232, 9.497], [13.305, 12.222, 14.078], [9.061, 9.643, 12.461], [1.44, 6.353, 0.913], [1.112, 1.044, 9.797], [4.218, 0.556, 0.555], [7.575, 0.193, 4.493], [4.481, 6.379, 14.549], [4.68, 7.376, 5.06], [13.876, 3.066, 9.397], [13.881, 8.326, 10.483]]}}, "structure_relaxed_by_dft": {"cubic_cell_side_angstrom": 14.831, "positions_angstrom": {"Se": [[5.544, 1.716, 10.708], [9.385, 1.369, 10.477], [8.313, 9.027, 0.765], [2.434, 7.085, 5.093], [3.228, 5.669, 12.883], [14.372, 3.698, 7.349], [10.436, 6.908, 8.421], [14.034, 2.367, 0.958], [5.504, 9.033, 3.718], [12.046, 9.688, 6.389], [7.984, 7.814, 12.058], [2.298, 14.452, 11.295], [4.984, 8.664, 14.325], [0.788, 12.73, 7.761], [8.266, 2.378, 4.067], [13.034, 3.133, 4.215], [12.013, 8.58, 2.507], [7.042, 11.509, 6.209], [2.249, 3.224, 4.981], [7.874, 13.284, 9.358], [2.148, 11.436, 13.156], [5.469, 1.984, 1.923], [14.618, 14.71, 3.988], [6.623, 5.581, 14.623], [11.339, 12.787, 0.019], [3.463, 2.193, 13.894], [13.435, 10.005, 13.883], [1.719, 8.723, 0.604], [10.497, 11.779, 3.679], [11.486, 5.152, 1.494], [9.028, 8.142, 5.23], [12.245, 6.1, 5.24], [2.351, 1.098, 7.949], [5.266, 8.379, 7.172], [8.963, 6.358, 3.691], [10.453, 3.149, 7.305], [7.427, 2.319, 13.601], [6.329, 10.147, 9.75], [10.347, 9.19, 14.408], [1.153, 5.125, 13.907], [13.461, 10.447, 9.77], [14.277, 10.992, 3.997], [3.14, 4.806, 8.011], [8.111, 4.562, 10.403], [7.042, 2.479, 7.607], [7.314, 13.683, 2.732], [2.486, 9.983, 9.117], [9.154, 14.547, 6.123], [11.123, 0.468, 2.678], [3.523, 5.91, 1.772], [3.432, 14.004, 2.091], [7.684, 11.51, 12.941], [13.738, 0.791, 9.567], [13.724, 13.437, 12.3], [0.265, 13.0, 0.829], [5.376, 14.132, 13.847], [4.415, 13.176, 8.45], [5.416, 0.25, 5.301], [0.136, 5.837, 2.675], [1.113, 3.196, 10.768], [5.486, 5.327, 5.023], [12.143, 4.068, 10.312], [1.09, 8.159, 11.736], [14.332, 6.902, 8.813], [3.24, 11.139, 5.484], [10.06, 10.454, 10.632], [12.176, 7.495, 11.579]], "Si": [[8.84, 2.966, 8.925], [5.302, 10.138, 5.721], [7.622, 2.515, 11.37], [0.928, 12.62, 11.586], [13.941, 12.885, 2.786], [11.188, 6.593, 3.258], [6.325, 11.946, 8.356], [7.07, 7.772, 14.126], [2.843, 11.722, 7.649], [7.985, 11.433, 10.674], [8.802, 2.001, 6.234], [0.812, 9.582, 13.499], [1.769, 3.169, 7.219], [13.441, 4.179, 2.215], [12.114, 10.196, 4.144], [5.32, 0.017, 3.063], [10.997, 7.655, 6.332], [3.322, 5.077, 5.746], [13.236, 1.318, 2.876], [11.69, 13.131, 2.262], [5.415, 1.395, 12.939], [12.311, 6.278, 9.635], [0.719, 11.351, 9.597], [13.465, 12.273, 14.233], [9.113, 9.747, 12.574], [1.474, 6.422, 0.902], [1.16, 1.045, 9.917], [4.282, 0.634, 0.52], [7.612, 0.188, 4.54], [4.52, 6.444, 14.648], [4.686, 7.452, 5.164], [14.027, 3.072, 9.508], [14.001, 8.389, 10.547]]}}, "run_times": ["melt and quench on a learned NEP in LAMMPS, and an anneal on PET-MAD-S 1.6, 6 runs (100 atoms): 668 to 1,056 s each on 4 vCPUs (AMD EPYC, Intel Xeon).", "r²SCAN+rVV10 relaxation in VASP, 6 runs (100 atoms): 309 to 1,628 s each on 16 vCPUs (AMD EPYC, Intel Xeon).", "r²SCAN response to a field in VASP, 4 runs (100 atoms): 985 to 1,423 s each on 16 vCPUs (AMD EPYC, Intel Xeon).", "r²SCAN+rVV10 force constants in VASP, 4 runs (100 atoms): 311 to 837 s each on 16 vCPUs (AMD EPYC, Intel Xeon).", "r²SCAN+rVV10 elastic constants in VASP, 4 runs (100 atoms): 772 to 1,144 s each on 16 vCPUs (Intel Xeon).", "HSE06 levels in VASP, 4 runs (100 atoms): 134 to 323 s each on 16 vCPUs (AMD EPYC, Intel Xeon).", "r²SCAN optical spectrum in VASP, 4 runs (100 atoms): 354 to 508 s each on 16 vCPUs (Intel Xeon).", "r²SCAN+rVV10 elastic constants in VASP, with no result, 2 runs: 882 to 1,124 s each on 16 vCPUs (AMD EPYC, Intel Xeon)."]}